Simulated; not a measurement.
{"formula": "Ga3AlO6", "space_group": "R-3", "property": "core-level binding energy in X-ray photoemission", "of": {"line": "Ga 2p3/2"}, "method": {"name": "HSE06 without the valence electrons' spin–orbit coupling, with a core electron taken out of one atom in a supercell of 80 atoms, and the valence electrons relaxed (ΔSCF)", "program": "dft", "known_error": "In our tests without moments, this calculation in HSE06 put 15 measured lines of elements past Ti too low by 0.4 to 2.8 eV, so only differences between one element's crystals should be set against measurements."}, "notes": ["The hole leaves the supercell charged. The DFT code adds 0.61 eV for its periodic images, with the electrons' permittivity of 3.7 to 3.8 that it gives in r²SCAN.", "Counted from the valence band's top, an energy tells as much of that top as of the atom's charge, and a spectrum that is counted from the Fermi level would lie higher.", "The sites of Ga are numbered as the structure lists them, and a value without a site is the mean over its atoms.", "The energies are the calculation's own, with no measured line to set their scale. In the supercell, the DFT code's search for a lower state of the electrons was off. Satellites, vibrations and surfaces are left out.", "The remaining notes are on the crystal's structure and ground state.", "The gap in r²SCAN is typically 20 to 30% too narrow, by our tests."], "values": {"binding_energy_from_the_valence_band_top_eV": 1111.77, "binding_energy_from_the_valence_band_top_by_site_eV": {"Ga1": 1111.67, "Ga2": 1111.8, "Ga3": 1111.83}, "counted_from": "the valence band's top"}, "structure": {"cell": {"a": 4.929, "c": 26.675}, "sites": [["Ga", "6c", 0, 0, 0.0737], ["Ga", "6c", 0, 0, 0.1784], ["Ga", "6c", 0, 0, 0.3213], ["Al", "6c", 0, 0, 0.4258], ["O", "18f", 0.001, 0.2994, 0.3759], ["O", "18f", 0.0109, 0.6955, 0.1246]], "relaxed_in": "r²SCAN", "starting_structure": "an ordered model of a disordered alloy, made by putting other elements into a structure from the Materials Project or the Crystallography Open Database and relaxing it with the learned potential PET-OMat"}, "ground_state": {"method": "r²SCAN", "program": "dft", "energy_above_hull_meV_per_atom": 21, "magnetic_order": "none"}, "notes_on_the_results": {"notes": ["The same calculation in plain r²SCAN gives a mean of 1117.96 eV. Part of that difference is the core's own, and alike in all of the element's crystals."]}, "run_times": {"this_property": ["HSE06 single point (20 atoms, 36 k-points): 16 s on 16 vCPUs (AMD EPYC).", "r²SCAN DFPT permittivity and Born charges with their ground state (20 atoms, 50 k-points, further k-points of its own for the field's response): 14 s on 16 vCPUs (AMD EPYC).", "pydefect, image-charge correction: 1 s on 4 vCPUs (Intel Xeon).", "HSE06 ΔSCF core-level binding energy from a ground state and a spin-polarised core-hole run, 3 runs (80 atoms, 9 k-points): 24 to 26 min each on 16 vCPUs (AMD EPYC), summing to 74 min.", "r²SCAN single point (20 atoms, 36 k-points): 7 s on 4 vCPUs (AMD EPYC).", "r²SCAN ΔSCF core-level binding energy from a ground state and a spin-polarised core-hole run, 3 runs (80 atoms, 9 k-points): 63 to 69 s each on 16 vCPUs (AMD EPYC), summing to 3.3 min.", "Together these used 21 vCPU-hours."]}}